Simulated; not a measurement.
{"formula": "Fe2PtO6", "space_group": "Pnnm", "property": "plasma frequency and Fermi velocity", "method": {"name": "r²SCAN+U (U = 2.5 eV on Fe)", "program": "The DFT code and BoltzTraP2 26.3.1", "known_error": "In our tests on 28 metals, its plasma frequencies missed the measured ones by 13% in the median and were mostly too high, most of all in the magnets Fe and FeSn, at 1.7 and 2.6 times the measured."}, "notes": ["BoltzTraP2 interpolated the bands from 472 irreducible k-points. The sums over the Fermi surface are at 300 K, without spin–orbit coupling. The plasma frequency is Drude's, unscreened. All electrons are taken to have one mean free path λ, which isn't calculated. Correlations that make electrons heavier are left out.", "These figures depend on the U, and this method can leave a real Mott insulator metallic.", "These are the figures of the magnetic order that is given, and can change much with that order.", "The remaining notes are on the crystal's structure and ground state.", "r²SCAN+U can choose the wrong magnetic order, or give one to a crystal that really has none."], "caution": "The crystal's structure or ground state is in some doubt; see the notes after the results.", "structure": {"cell": {"a": 4.49, "b": 5.178, "c": 8.356}, "sites": [["Fe", "4e", 0, 0, 0.1894], ["Pt", "2c", 0, 0.5, 0], ["O", "4g", 0.2014, 0.1634, 0], ["O", "8h", 0.2432, 0.6695, 0.166]], "relaxed_in": "r²SCAN+U (U = 2.5 eV on Fe)", "starting_structure": "a calculated one from the Alexandria database"}, "values": {"plasma_frequency_eV": 0.64, "rms_fermi_velocity_1e5_m_per_s": 0.91, "resistivity_times_mean_free_path_1e-16_ohm_m2": 118, "lowest_plasma_frequency_eV": 0.38, "highest_plasma_frequency_eV": 0.83, "resistivity_times_mean_free_path_along_best_axis_1e-16_ohm_m2": 70.6, "resistivity_times_mean_free_path_along_worst_axis_1e-16_ohm_m2": 273}, "ground_state": {"method": "r²SCAN+U", "program": "dft", "energy_above_hull_meV_per_atom": 120, "magnetic_order": "antiferromagnetic"}, "notes_on_the_results": {"notes": ["The plasma frequency is 0.83 eV along a, 0.63 along c and 0.38 along b, with a root mean square of 0.64. On their own k-mesh, these sums have 0.21 states per eV and atom at the Fermi level.", "The resistivity times λ is 70.6 × 10⁻¹⁶ Ω m² along a, 131 along c and 273 along b, with a harmonic mean of 118.", "The remaining notes are on the crystal's structure and ground state.", "The crystal comes out as a metal with its U, which suits insulators: a U favours moments, and an order of charges or orbitals that would open a gap can be missed."]}, "run_times": {"this_property": ["r²SCAN+U single point with band energies, 5 runs (18 atoms, 448 k-points, spin-polarised): from 57 s (bands at 80 k-points) to 2.0 min (bands at 472 k-points) on 16 vCPUs (AMD EPYC), summing to 6.9 min.", "BoltzTraP2, band interpolation and Boltzmann transport, 3 runs (18 atoms, 8 bands): from 3 s (80 irreducible k-points) to 5 s (472 irreducible k-points) on 4 vCPUs (Intel Xeon), summing to 11 s.", "Together these used 1.9 vCPU-hours."]}}